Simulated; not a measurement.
{"formula": "Sc2Se3", "space_group": "R-3", "property": "Seebeck coefficient against doping and temperature", "of": {"carriers": "electrons"}, "method": {"name": "Boltzmann equation at a constant relaxation time, on r²SCAN's bands with spin–orbit coupling", "program": "The DFT code and BoltzTraP2 26.3.1", "known_error": "In our only tests with gaps over 1 eV in r²SCAN, on three oxides and TiCoSb, whose gaps reach 2.2 eV, it fell short of all 14 measured coefficients, typically by a third."}, "notes": ["BoltzTraP2 interpolated the bands from 344 k-points that symmetry leaves distinct, and misses further points near the edges by about 1 meV.", "Each mass is that of one parabolic band with as many electrons and the same conductivity or Seebeck coefficient. Those are of the electrons alone, and count the undoped crystal's own among them.", "The values without an axis are for grains of all orientations side by side.", "While one sign of carrier conducts, the coefficient depends on how the relaxation time changes with energy, and not on its length. The second set of values has scattering in proportion to the density of states, which in doped crystals missed measurements by more, nearly always falling short, and sometimes had the wrong sign.", "The highest power factor is sought among the dopings of 10¹⁷ to 10²¹ per cm³ that give the coefficient the carriers' own sign, and leave the Fermi level within 0.5 eV of the gap.", "Doping only moves the Fermi level in the static crystal's bands, which is crude at 10²¹ per cm³. Phonon drag and polarons are left out, and whether the crystal can be so doped or so heated isn't calculated.", "The remaining notes are on the crystal's structure and ground state.", "The gap in r²SCAN is typically 20 to 30% too narrow, by our tests."], "caution": "Some of these results are doubtful; see the notes after them.", "structure": {"cell": {"a": 6.688, "c": 19.092}, "sites": [["Sc", "3a", 0, 0, 0], ["Sc", "3b", 0, 0, 0.5], ["Sc", "6c", 0, 0, 0.1778], ["Se", "18f", 0.0086, 0.3516, 0.7531]], "relaxed_in": "r²SCAN", "starting_structure": "a calculated one from the Open Quantum Materials Database"}, "values": {"net_doping_per_cm3": [1e+18, 1e+19, 1e+20, 1e+21], "seebeck_coefficient_microvolt_per_K": {"300 K": [-688, -489, -290, -91], "600 K": [-732, -534, -335, -133], "900 K": [-640, -558, -361, -160]}, "seebeck_coefficient_with_scattering_by_density_of_states_microvolt_per_K": {"300 K": [-686, -487, -289, -91], "600 K": [-732, -534, -335, -133], "900 K": [-20, -545, -361, -160]}, "seebeck_coefficient_by_axis_microvolt_per_K": {"a": {"300 K": [-688, -489, -290, -91], "600 K": [-731, -533, -334, -131], "900 K": [-644, -555, -358, -156]}, "c": {"300 K": [-687, -488, -289, -90], "600 K": [-739, -541, -342, -146], "900 K": [-615, -578, -382, -188]}}, "conductivity_over_relaxation_time_1e18_per_ohm_m_s": {"300 K": [0.022, 0.22, 2.2, 20], "600 K": [0.019, 0.19, 1.9, 17], "900 K": [0.018, 0.16, 1.6, 14]}, "conductivity_over_relaxation_time_by_axis_1e18_per_ohm_m_s": {"a": {"300 K": [0.03, 0.3, 2.9, 26], "600 K": [0.025, 0.25, 2.5, 22], "900 K": [0.023, 0.21, 2.1, 19]}, "c": {"300 K": [0.0081, 0.081, 0.8, 7.1], "600 K": [0.0069, 0.069, 0.68, 6.2], "900 K": [0.0071, 0.063, 0.62, 5.9]}}, "undoped_seebeck_coefficient_microvolt_per_K": {"600 K": 436, "900 K": 310}, "undoped_seebeck_coefficient_with_scattering_by_density_of_states_microvolt_per_K": {"600 K": 923, "900 K": 610}, "undoped_seebeck_coefficient_by_axis_microvolt_per_K": {"a": {"600 K": 406, "900 K": 288}, "c": {"600 K": 599, "900 K": 415}}, "undoped_conductivity_over_relaxation_time_1e18_per_ohm_m_s": {"600 K": 0.00015, "900 K": 0.01}, "undoped_conductivity_over_relaxation_time_by_axis_1e18_per_ohm_m_s": {"a": {"600 K": 0.00019, "900 K": 0.013}, "c": {"600 K": 6.9e-05, "900 K": 0.0052}}, "undoped_carriers_of_each_sign_per_cm3": {"600 K": 2100000000000000.0, "900 K": 1.7e+17}, "fermi_level_above_the_conduction_band_bottom_eV": {"300 K": [-0.16, -0.1, -0.04, 0.05], "600 K": [-0.35, -0.23, -0.11, 0.04], "900 K": [-0.56, -0.38, -0.2, 0.0]}, "conductivity_mass_in_electron_masses": {"300 K": [1.3, 1.3, 1.3, 1.4], "600 K": [1.5, 1.5, 1.5, 1.7], "900 K": [1.7, 1.7, 1.8, 1.9]}, "seebeck_mass_in_electron_masses": {"300 K": [4.5, 4.5, 4.4, 3.2], "600 K": [3.2, 3.2, 3.1, 2.6], "900 K": [2.6, 2.6, 2.6, 2.2]}, "highest_power_factor_over_relaxation_time_1e10_W_per_m_K2_s": {"300 K": 25, "600 K": 34, "900 K": 38}, "doping_at_that_power_factor_per_cm3": {"300 K": 3e+20, "600 K": 5e+20, "900 K": 7e+20}, "seebeck_coefficient_at_that_power_factor_microvolt_per_K": {"300 K": -183, "600 K": -187, "900 K": -190}, "gap_of_these_bands_eV": 1.17}, "ground_state": {"method": "r²SCAN", "program": "dft", "energy_above_hull_meV_per_atom": 18, "magnetic_order": "none"}, "notes_on_the_results": {"notes": ["The undoped crystal's own electrons and holes change the coefficient by 10 μV/K or more up to 10¹⁸ per cm³ at 900 K, and the second set's often at heavier doping and lower temperature too. Those values hang on the gap, and on giving electrons and holes the same relaxation time. r²SCAN usually makes a gap too narrow. HSE06 gives these bands a gap of 1.68 eV.", "The bands have a gap of 1.17 eV, against a gap of 1.31 eV without spin–orbit coupling.", "Within 0.3 eV of their bottom, the conduction bands have minima at the zone-boundary point k = (0, 0.5, 1) (one valley) and at Γ (one valley, 0.19 eV higher). Here k is in the reciprocal axes of the conventional cell. Valleys with a barrier of under 15 meV between them count as one.", "The undoped values hang on the gap, and the coefficient above all on the assumption that electrons and holes have the same relaxation time. At 600 K they hold only for a perfect crystal, since a real one's defects can outnumber so few carriers. At 600 K the coefficient can be tens of μV/K off, since the sums count no state over 18 kT from the Fermi level. At 300 K the gap is too wide for the sums to give them.", "The remaining notes are on the crystal's structure and ground state.", "The crystal lies 18 meV per atom above another structure of this formula, one from the Materials Project in space group Fddd."]}, "run_times": {"this_property": ["r²SCAN+SOC single point with band energies, 3 runs (10 atoms, 50 k-points): from 15 s (bands at 35 k-points) to 44 s (bands at 185 k-points) on 16 vCPUs (AMD EPYC), summing to 89 s.", "BoltzTraP2, band interpolation and Boltzmann transport (10 atoms, 9 bands, 344 irreducible k-points): 5 s on 4 vCPUs (Intel Xeon).", "BoltzTraP2, band interpolation and search for valleys (10 atoms, 9 bands, 344 irreducible k-points): 3 s on 4 vCPUs (Intel Xeon).", "Together these used 24 vCPU-minutes."]}}